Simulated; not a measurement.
{"formula": "HfZn2", "space_group": "Fd-3m", "property": "sound speeds, the Debye temperature, and rough estimates of the thermal conductivity", "method": {"name": "Christoffel's equation for sound, starting from the crystal as relaxed in AM05", "program": "VASP 6.6.1", "run_in": "AM05", "by_quantity": ["Debye temperature, longitudinal speed of sound, transverse speed of sound: AM05, from the elastic constants"], "in_general": "The elastic constants, from strained cells in the ground state's own method, give the speeds and the Debye temperature. Cahill's model gives the conductivity of a glass, and Slack's formula a rough one for the crystal, with no scattering calculated and the anharmonicity guessed from Poisson's ratio. In our test on 51 measured crystals, with r²SCAN's elastic constants, Slack's was typically off by a factor of 2.6, either way. The ground state's own program gives the stresses. Our own scripts fit the elastic constants to them, and apply the published formulas."}, "values": {"longitudinal_sound_speed_of_a_polycrystal_in_km/s": 4.46, "shear_sound_speed_of_a_polycrystal_in_km/s": 2.5, "Debye_mean_of_the_sound_speeds_in_km/s": 2.78, "highest_sound_speed_in_any_direction_in_km/s": 4.49, "lowest_sound_speed_in_any_direction_in_km/s": 2.44, "acoustic_impedance_of_a_polycrystal_in_MRayl": 48.6, "Debye_temperature_from_the_elastic_constants_in_K": 330, "least_lattice_thermal_conductivity_at_300_K_by_Cahill's_model_in_W/(m_K)": 0.77, "lattice_thermal_conductivity_at_300_K_by_Slack's_formula_in_W/(m_K)": null}, "structure": {"origin_choice": 2, "cell": {"a": 7.226}, "sites": [["Hf", "8a", 0.125, 0.125, 0.125], ["Zn", "16d", 0.5, 0.5, 0.5]], "relaxed_in": "AM05", "starting_structure": "a measured one from the Crystallography Open Database"}, "notes_on_the_results": {"notes": ["Sound, from the elastic constants by VASP's AM05: in a polycrystal 4.46 km/s lengthwise and 2.50 in shear, from a bulk modulus of 126 GPa, a shear modulus of 67.9 GPa and a density of 10.89 g/cm³. Its acoustic impedance is 48.6 MRayl.", "The three waves' speeds in km/s are 4.42, 2.53 and 2.53 along a. Over all directions they range from 2.44 to 4.49.", "Debye temperature: 330 K, from a mean speed of 2.78 km/s, which is over the single crystal's directions and weights the slowest waves most.", "Cahill's model gives 0.77 W/(m K) at 300 K for the conductivity that its lattice would have as a glass, which is roughly the least that it could have.", "In AM05 it is a metal, whose electrons carry and scatter heat, so Slack's estimate is left out."]}, "run_times": {"this_calculation": ["The learned potential PET-OMat, finite-difference Hessian to precondition DFT's relaxation, 3 runs (6 atoms): 1 to 10 s each on 4 vCPUs (AMD EPYC), summing to 21 s.", "VASP, AM05 relaxation in a fixed cell for the elastic constants, 3 runs (6 atoms, 13×13×13 k-mesh, spin-polarised): from 97 s to 7.7 min (both of those: 1 step) on 16 vCPUs, summing to 17 min.", "Together these used 4.5 vCPU-hours."]}}